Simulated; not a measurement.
{"formula": "AgGaS2", "space_group": "Pna2_1", "property": "point defect", "of": {"defect": "S on Ga's site"}, "method": {"name": "HSE06 supercell at one k-point, with the atoms held where r²SCAN left them after a search in PBEsol, and corrected for its size", "program": "VASP 6.6.1, with our DFT code for the band gap and the permittivities, and pydefect 0.10.1 for the correction"}, "notes": ["Charges from +3 to −3 were calculated, in a supercell of 64 atoms whose images lie 12.3 Å apart. There, at one mean-value k-point, away from Γ, VASP relaxed 25 defect structures with PBEsol, and then, with r²SCAN, the best at each charge that the defect held. A relaxation stops, often at its first step in the second functional, once it is predicted to gain under 4 meV more in the first or 8 meV in the second, and that gain is counted. One that runs out of steps may have up to 50 meV left. The size correction (after Kumagai and Oba) uses a static permittivity of 8.7 to 9.1 by axis.", "VASP then ran HSE06 on six of the defect's structures and on the perfect cell, with the atoms held. Those are the states that were stable in r²SCAN or might become so, and the hybrid hasn't tested any other charge. The valence-band top is the perfect cell's highest level, moved by r²SCAN's step from its k-point to the true top, and the gap of 2.4 eV is HSE06's by our DFT code.", "The remaining notes are on the crystal's structure and ground state.", "r²SCAN puts Cu's and Ag's filled d levels too high, so such a compound's gap is typically 0.6 to 1.1 eV too narrow, and can close."], "caution": "Some of these results are doubtful; see the notes after them.", "values": {"host_band_gap_eV": 2.38, "stable_charges": [1, 0, -1, -3], "further_charges_may_be_stable": true, "transition_levels": [{"charges": "+1/0", "above_valence_band_eV": 0.5, "below_conduction_band_eV": 1.88}, {"charges": "0/-1", "above_valence_band_eV": 1.01, "below_conduction_band_eV": 1.37}, {"charges": "-1/-3", "above_valence_band_eV": 2.35, "below_conduction_band_eV": 0.03}]}, "structure": {"cell": {"a": 6.631, "b": 8.043, "c": 6.478}, "sites": [["Ag", "4a", 0.0856, 0.1263, 0], ["Ga", "4a", 0.0689, 0.6261, 0.008], ["S", "4a", 0.0589, 0.6083, 0.6545], ["S", "4a", 0.1001, 0.1404, 0.6097]], "relaxed_in": "r²SCAN", "starting_structure": "a guess, made by putting other elements into another crystal's structure, and relaxing or resizing it with learned potentials"}, "ground_state": {"method": "r²SCAN", "program": "our DFT code", "energy_above_hull_meV_per_atom": 0, "magnetic_order": "none"}, "notes_on_the_results": {"notes": ["As the Fermi level rises through the gap, the defect's charge goes from +1 to 0, then −1, then −3. (+1/0) lies 0.50 eV above the valence-band top and 1.88 eV below the conduction-band bottom. (0/−1) lies 1.01 eV above the valence-band top and 1.37 eV below the conduction-band bottom. (−1/−3) lies 2.35 eV above the valence-band top and 0.03 eV below the conduction-band bottom. It takes more than one electron at once, but there the charge −2 lies 0.03 eV higher, so near that a negative U isn't shown.", "Counting from the valence-band top, the study from r²SCAN's energies, in the same gap, has (+1/0) at 0.67 eV; (0/−1) at 1.08 eV; (−1/−2) at 2.20 eV; (−2/−3) at 2.36 eV.", "At a charge of +1, it has 2 S at 2.05 to 2.27 Å, where Ga had 4 S at 2.29 Å (of which 2 S are now 2.61 Å away). At a charge of 0, with one unpaired electron and 44% of the atoms' spin on one S, it has 2 S at 2.12 Å, where Ga had 4 S at 2.29 Å (of which 2 S are now 2.59 to 3.23 Å away), and lies 1.1 Å off the site. At a charge of −1, it has 2 S at 2.18 Å, where Ga had 4 S at 2.29 Å (of which 2 S are now 2.71 to 3.17 Å away), and lies 1.0 Å off the site. At a charge of −3, it has 1 S at 2.05 Å and 1 Ga at 2.19 Å, where Ga had 4 S at 2.29 Å (of which 3 S are now 3.12 to 3.38 Å away), and lies 2.0 Å off the site, and one S atom has moved 1.3 Å away from the defect's site.", "That near the conduction-band bottom, and at so high a charge, (−1/−3) may not lie in the gap at all, given the error of the correction for the cell's size.", "At a charge of −3 it has moved so far that it is really an interstitial beside a vacancy. Only the nearest neighbours are listed, so longer bonds may be left out.", "Another form of this crystal is 3 meV per atom lower, so this one may be unstable to a distortion that this supercell can't hold."], "on_the_method": {"known_error": "This sort of defect wasn't checked systematically, but donors' levels deeper than 0.1 eV were 0.3 eV from measured ones on average, and anion vacancies' 0.5 eV."}}, "run_times": {"this_property": ["Our DFT code, r²SCAN single point (16 atoms, 36 k-points): 17 s on 4 vCPUs (AMD EPYC).", "Our DFT code, HSE06 single point with band energies (16 atoms, 36 k-points, bands at 1 k-point): 1.8 min on 16 vCPUs (AMD EPYC).", "Our DFT code, r²SCAN single point with band energies (16 atoms, 64 k-points, bands at 4 k-points): 21 s on 4 vCPUs (AMD EPYC).", "Our DFT code, r²SCAN DFPT Γ-point phonons, permittivity and Born charges with their ground state (16 atoms, 48 k-points, further k-points of its own for the field's response): 1.9 min on 16 vCPUs (AMD EPYC).", "pydefect, finite-size charge corrections, 36 runs: 2 to 3 s each on 4 vCPUs, summing to 74 s.", "Its runs, timed or not, include those on the perfect crystal, and the semilocal search for the defect's structures."]}}